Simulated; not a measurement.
{"formula": "RbSrScCl6", "space_group": "P-31c", "property": "refractive index and optical absorption", "method": {"name": "r²SCAN+rVV10 by independent particles, moved to HSE06's gap, without excitons, local fields, phonons or spin–orbit coupling", "program": "dft", "known_error": "In our tests on 54 crystals with direct gaps over 1.2 eV, it missed the refractive index measured below the gap by 3% on average, while Abbe numbers were about a quarter too high, and absorption near the edge was often only half the measured."}, "notes": ["The onsets rest on HSE06's gap, which is too narrow in such halides, and leave out excitons, which lower a real edge and so take back part of that error. In our tests on five, that gap lay from 1.5 eV under the measured edge of absorption to 0.3 above it.", "Coordinates of k are in the reciprocal axes of the conventional cell.", "The remaining notes are on the crystal's structure and ground state.", "The gap of a halide in r²SCAN+rVV10 is typically 25 to 35% too narrow, by our tests."], "structure": {"cell": {"a": 7.149, "c": 13.051}, "sites": [["Rb", "2b", 0, 0, 0], ["Sr", "2c", "1/3", "2/3", 0.25], ["Sc", "2d", "2/3", "1/3", 0.25], ["Cl", "12i", 0.0401, 0.3925, 0.6386]], "relaxed_in": "r²SCAN+rVV10", "starting_structure": "a calculated one from the Alexandria database"}, "values": {"refractive_index_at_long_wavelengths": 1.63, "electronic_permittivity": 2.66, "refractive_index_at_589_nm": 1.66, "refractive_index_at_589_nm_by_polarisation": {"across c": 1.66, "along c": 1.64}, "birefringence_at_long_wavelengths": 0.016, "birefringence_at_589_nm": 0.017, "abbe_number": 38, "onset_of_direct_absorption_at_1_per_μm_eV": 5.9, "onset_above_band_gap_eV": 0.0, "onset_of_direct_absorption_at_10_per_μm_eV": 5.91, "direct_absorption_at_589_nm_per_μm": 0, "efficiency_of_an_ideal_solar_cell_0.5_μm_thick_by_direct_absorption_percent": 0.0}, "ground_state": {"method": "r²SCAN+rVV10", "program": "dft", "energy_above_hull_meV_per_atom": 51, "magnetic_order": "none"}, "notes_on_the_results": {"notes": ["Every transition is moved up by 1.18 eV, which makes the least direct gap 5.90 eV, as in HSE06. That is also its band gap, to within 0.02 eV.", "The transition across r²SCAN+rVV10's least direct gap, at a point near k = (0.53, −0.06, 0.34), is weak: its Kane energy 2|p|²/m is 0.23 eV, as a mean over polarisations (0.18 across c and 0.35 along c). Several states lie at each end, and the Kane energy is summed over those at one end. The first transition at that point whose mean Kane energy is 1 eV or more lies 0.37 eV higher. But absorption is strong just above that gap, so the transition across the least direct gap doesn't describe the edge.", "Up to 13 eV, the mean ε₂, smoothed by 0.1 eV, has peaks of 3.6 at 6.4 eV, 3.1 at 7.6 eV, 3.7 at 8.9 eV and 3.1 at 10.4 eV."]}, "run_times": {"this_property": ["HSE06 single point with band energies (18 atoms, 12 k-points, bands at 5 k-points): 42 s on 16 vCPUs (Intel Xeon).", "r²SCAN+rVV10 single point with independent-particle optics (18 atoms, 48 k-points, 192 bands, k·p interpolation between the k-points): 61 s on 4 vCPUs (AMD EPYC).", "r²SCAN+rVV10 single point with independent-particle optics (18 atoms, 48 k-points, 1 k-point for the optics, 75 empty bands): 54 s on 4 vCPUs (Intel Xeon).", "Together these used 19 vCPU-minutes."]}}